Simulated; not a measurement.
{"formula": "CaSe2O6", "space_group": "P2_1/c", "property": "orbital make-up of the electronic states", "method": {"name": "r²SCAN, with Löwdin's projections of the states", "program": "our DFT code", "known_error": "In our tests on 61 crystals, our DFT code and VASP agreed within 0.05 eV on a centre and 1 point on a share nine times in ten, but another choice of orbitals often changes a share by 10 to 60% of itself, and typically moves a centre by 0.1 eV, or by 0.3 for an early metal's d and 0.7 for a metal's p."}, "notes": ["Our DFT code projects the states on free atoms' orbitals, made orthogonal by Löwdin's method, and our own script averages over energy, so counts and shares are approximate.", "A shell's centre is the mean energy of the middle 80% of its filled states, over all its element's atoms, and its marks are the means around their 10% and 90% points. Its count includes its share of the bonds, so a formally empty shell has one too.", "What a shell has below the lowest energy that is counted, as in the 2s bands of N, O and F, is left out, so its count can be short.", "Energies are from the valence-band top, and states are counted down to −12 eV. A shell may have gaps between its marks, so its centre is a mean and needn't be a level. Weight in a distant band can pull a mark far out, and the centre too.", "The shares of the highest filled and the lowest empty state are means over any states that are degenerate with them. Those within 0.3 eV can differ, since a flatter band nearby can outweigh that state.", "The rest of the states lies in shells that aren't named, such as most elements' outer s, or in no orbital, as between the atoms. Most metals' empty p shells aren't projected on, so their neighbours' counts and shares take in part of that weight.", "The empty d shell of Ca is projected on for the shares, and not for the counts.", "The d shell of Ca is wide enough to take in part of the neighbours' states, so its weight in the filled states can be too high.", "These states are calculated without spin–orbit coupling, which would split Se 4p.", "The remaining notes are on the crystal's structure and ground state.", "The gap in r²SCAN is typically 20 to 30% too narrow, by our tests."], "caution": "The crystal's structure or ground state is in some doubt; see the notes after the results.", "values": {"filled_shells": {"Se 4p": {"electrons_per_atom": 1.8, "centre_eV": -4.85, "lower_mark_eV": -7.4, "upper_mark_eV": -2.1}, "O 2p": {"electrons_per_atom": 4.9, "centre_eV": -2.26, "lower_mark_eV": -6.0, "upper_mark_eV": -0.5}}, "shares_within_0.3_eV_of_the_valence_band_top_percent": {"O 2p": 80, "Se 4p": 8, "Ca 3d": 1, "the rest": 11}, "shares_within_0.3_eV_of_the_conduction_band_bottom_percent": {"Se 4p": 40, "O 2p": 34, "Ca 3d": 3, "the rest": 23}, "shares_of_the_highest_filled_state_percent": {"O 2p": 81, "Se 4p": 7, "Ca 3d": 1, "the rest": 11}, "shares_of_the_lowest_empty_state_percent": {"Se 4p": 40, "O 2p": 33, "Ca 3d": 5, "the rest": 22}}, "structure": {"cell": {"a": 6.96, "b": 12.672, "c": 8.424, "beta": 125.75}, "sites": [["Ca", "4e", 0.1111, 0.0878, 0.2166], ["Se", "4e", 0.2293, 0.1403, 0.859], ["Se", "4e", 0.3937, 0.6685, 0.7612], ["O", "4e", 0.0358, 0.2296, 0.7126], ["O", "4e", 0.1513, 0.0227, 0.7669], ["O", "4e", 0.1879, 0.5766, 0.6288], ["O", "4e", 0.3036, 0.1511, 0.0812], ["O", "4e", 0.498, 0.1728, 0.9025], ["O", "4e", 0.3965, 0.1051, 0.5437]], "relaxed_in": "r²SCAN", "starting_structure": "a calculated one from the Materials Project"}, "ground_state": {"method": "r²SCAN", "program": "our DFT code", "energy_above_hull_meV_per_atom": 51, "magnetic_order": "none"}, "notes_on_the_results": {"notes": ["The remaining notes are on the crystal's structure and ground state.", "The crystal's relaxation moved far from the starting structure."]}, "run_times": {"this_property": ["Our DFT code, r²SCAN single point with density of states, 2 runs (36 atoms, 48 k-points, 360-point k-mesh for the density of states): 97 s to 1.8 min each on 16 vCPUs (AMD EPYC).", "Of these, the runs added for the analysis of the shells (methods run: r²SCAN) used 26 vCPU-minutes.", "Of these, the runs added for the analysis of the band edges (methods run: r²SCAN) used 29 vCPU-minutes.", "A calculation may also rest on runs that weren't added for it."]}}